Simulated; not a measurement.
{"formula": "SmPdGa", "space_group": "Pnma", "property": "orbital make-up of the electronic states", "method": {"name": "r²SCAN, with Löwdin's projections of the states", "program": "our DFT code", "known_error": "In our tests on 61 crystals, our DFT code and VASP agreed within 0.05 eV on a centre and 1 point on a share nine times in ten, but another choice of orbitals often changes a share by 10 to 60% of itself, and typically moves a centre by 0.1 eV, or by 0.3 for an early metal's d and 0.7 for a metal's p."}, "notes": ["Our DFT code projects the states on free atoms' orbitals, made orthogonal by Löwdin's method, and our own script averages over energy, so counts and shares are approximate.", "A shell's centre is the mean energy of the middle 80% of its filled states, over all its element's atoms, and its marks are the means around their 10% and 90% points. Its count includes its share of the bonds, so a formally empty shell has one too.", "Energies are from the Fermi level, and states are counted down to −12 eV, or −17 for Sm 5d, Ga 4s and Ga 4p. A shell may have gaps between its marks, so its centre is a mean and needn't be a level. Weight in a distant band can pull a mark far out, and the centre too.", "Densities of states are of both spins, and are converged to about 5%, except beside narrow peaks and in dips. Those at the Fermi level are averaged over about 0.1 eV, so beside a steep edge they take in its tail.", "The rest of the states lies in shells that aren't named, such as most elements' outer s, or in no orbital, as between the atoms. Most metals' empty p shells aren't projected on, so their neighbours' counts and shares take in part of that weight.", "The d shell of Sm is wide enough to take in part of the neighbours' states, so its weight in the filled states and at the Fermi level can be too high.", "The remaining notes are on the crystal's structure and ground state.", "Sm is calculated as trivalent, with its 4f electrons held in the core, so their moment and levels are left out. Its PAW file is pslibrary's, regenerated with an added f projector that was set by agreement with VASP."], "caution": "The crystal's structure or ground state is in some doubt; see the notes after the results.", "structure": {"cell": {"a": 7.096, "b": 4.502, "c": 7.617}, "sites": [["Sm", "4c", 0.0198, 0.25, 0.1981], ["Pd", "4c", 0.2889, 0.25, 0.9059], ["Ga", "4c", 0.1754, 0.25, 0.5779]], "relaxed_in": "r²SCAN", "starting_structure": "a calculated one from the Materials Project"}, "values": {"filled_shells": {"Sm 5d": {"electrons_per_atom": 2.1, "centre_eV": -2.43, "lower_mark_eV": -6.1, "upper_mark_eV": -0.4}, "Pd 4d": {"electrons_per_atom": 9.2, "centre_eV": -3.52, "lower_mark_eV": -4.4, "upper_mark_eV": -2.5}, "Ga 4s": {"electrons_per_atom": 1.2, "centre_eV": -6.55, "lower_mark_eV": -7.9, "upper_mark_eV": -2.1}, "Ga 4p": {"electrons_per_atom": 2.2, "centre_eV": -2.38, "lower_mark_eV": -4.7, "upper_mark_eV": -0.4}}, "states_at_the_fermi_level_per_eV_per_atom": 0.56, "mean_states_per_eV_per_atom_in_ranges_from_the_fermi_level": {"−1.5 to 0 eV": 0.52, "−0.3 to 0 eV": 0.49, "0 to 0.3 eV": 0.62, "0 to 1.5 eV": 0.63}, "shares_at_the_fermi_level_percent": {"Sm 5d": 39, "Ga 4p": 39, "Pd 4d": 10, "Ga 4s": 2, "the rest": 9}, "states_at_the_fermi_level_per_eV_per_atom_of_its_element": {"Sm 5d": 0.66, "Pd 4d": 0.17, "Ga 4s": 0.041, "Ga 4p": 0.66}}, "ground_state": {"method": "r²SCAN", "program": "our DFT code", "energy_above_hull_meV_per_atom": 0, "magnetic_order_without_4f_moments": "none"}, "notes_on_the_results": {"notes": ["Within 1.5 eV of the Fermi level the density of states, per eV and atom and averaged over about 0.1 eV, is highest (0.87) at +1.15 eV. Within 1.5 eV of the Fermi level it is lowest (0.28) at −1.45 eV.", "The remaining notes are on the crystal's structure and ground state.", "Learned potentials relaxed some other structures of this formula and put them higher, and DFT didn't calculate them, so one may still be lower."]}, "run_times": {"this_property": ["Our DFT code, r²SCAN single point with density of states (12 atoms, 200 k-points, 1,350-point k-mesh for the density of states): 41 s on 16 vCPUs (AMD EPYC)."]}}